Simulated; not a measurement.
{"formula": "Ca3Ce2PuP6", "space_group": "C2/m", "property": "magnetic ground state among collinear orders", "method": {"name": "r²SCAN", "program": "dft", "known_error": "On compounds of Ce, Yb and the actinides in our tests, it told rightly whether a magnet has a net moment or is an antiferromagnet in 29 of 41, and gave moments to 30 of 43 that have no magnetic order."}, "notes": ["The moments are spins alone, and a site's is that within a sphere whose radius is about 0.4 of its atom's shortest bond.", "A label such as P1 counts that element's sites, in the structure's order.", "r²SCAN leaves the 4f electron of trivalent Ce at the Fermi level, which can make an insulator a metal. A partly filled 4f shell has several states in r²SCAN, and a calculation can end in one that is up to 0.1 eV per atom above the lowest.", "A partly filled 5f shell has several states in r²SCAN, and a calculation can end in one that is up to 0.1 eV per atom above the lowest, with another gap and another ranking of the magnetic orders.", "The moments on plutonium are the spins alone, without the orbital moment, which opposes the spin and is usually as large or larger. The real moments on plutonium, and their order, may be quite different, or they may vanish. With five 5f electrons plutonium's real moment is about 1 μB at most, and with six it is zero, so a larger spin here doesn't mean a larger real moment.", "Spin–orbit coupling, which is left out, splits the 5f bands of plutonium, and may change the band gap markedly."], "caution": "Some of these results are doubtful; see the notes after them.", "structure": {"cell": {"a": 7.139, "b": 12.374, "c": 7.065, "beta": 109.73}, "sites": [["Ca", "2a", 0, 0, 0], ["Ca", "4g", 0, 0.3327, 0], ["Ce", "4h", 0, 0.1669, 0.5], ["Pu", "2d", 0, 0.5, 0.5], ["P", "4i", 0.2477, 0, 0.7303], ["P", "8j", 0.2421, 0.3346, 0.7316]], "relaxed_in": "r²SCAN", "starting_structure": "a calculated one from the Alexandria database"}, "values": {"magnetic_order": "antiferromagnetic", "kind_of_order_is_decided_in_this_method": true, "net_moment_μB_per_formula_unit": 0.0, "site_moments_μB": {"Pu": [4.22, -4.22], "P1": [0.05, -0.05], "P2": [0.05, -0.05]}}, "ground_state": {"method": "r²SCAN", "program": "dft", "energy_above_hull_meV_per_atom": 8}, "notes_on_the_results": {"notes": ["By their coarse meshes of k-points, the list's energies can be several meV off.", "Spins are parallel out to 7.06 Å, and opposed in 2/3 of the Pu–Pu pairs at 7.14 Å and in all at 8.17 Å. The spins form alternating (110) layers, 5.9 Å apart. With its spins parallel, the net moment is 4.00 μB per formula unit, which counts the spin outside the spheres too.", "This is the lowest state found from six collinear starts. The list's distances and energies, per Pu, are from rougher runs with fewer k-points, on the structure relaxed from parallel spins. With the full k-points, and relaxed only where that promised a gain, this state lies 5.0 meV per Pu below parallel spins. Relaxing this order promised next to no gain, so its structure is the one to which the parallel start relaxed.", "Its bands and formation energy have no values with spin–orbit coupling, since the further runs for that didn't find the crystal's gap again, even without the coupling.", "The sizes of their spin moments in μB with the coupling, and in brackets without it, are: Pu 3.96 (4.18).", "In r²SCAN, a gap as narrow as this crystal's is often half the real one, or less.", "Its Ce comes out tetravalent, with no moment, which is doubtful in a compound without N, O, F or Cl: in our tests Ce was trivalent in all 30 such compounds that had a gap and a measured structure, though most of their formulas ask for that. So the real crystal, if it exists, may have moments on Ce, and then a narrower gap or none, whatever the method's usual error."]}}